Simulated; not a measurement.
{"formula": "CaScPt2Ga", "space_group": "I-4m2", "property": "electric field gradients and quadrupole couplings", "method": {"name": "r²SCAN", "program": "dft", "known_error": "These runs use's own PAW data, which differ from the ground state's."}, "notes": ["The gradients are for atoms at rest. Vzz is the tensor's principal value of largest size. A coupling is the size of eQVzz/h, for the isotope's tabulated quadrupole moment Q (Stone, IAEA, INDC(NDS)-0833, 2021).", "Spin–orbit coupling is left out, which can move the gradients at and beside Pt. In our tests it moved some heavy elements' by next to nothing, and Bi's in Bi₂Se₃ by over half.", "We haven't compared a gradient at Pt with measurement, so the known error doesn't cover it."], "caution": "Some of these results are doubtful; see the notes after them.", "structure": {"cell": {"a": 4.129, "c": 11.876}, "sites": [["Ca", "2a", 0, 0, 0], ["Sc", "2c", 0, 0.5, 0.25], ["Pt", "4e", 0, 0, 0.3891], ["Ga", "2d", 0, 0.5, 0.75]], "relaxed_in": "r²SCAN", "starting_structure": "a calculated one from the Alexandria database"}, "values": {"sites": {"Ca": {"Vzz_1e21_V_per_m2": 3.61, "asymmetry": 0.0, "isotope": "43Ca", "quadrupole_coupling_size_MHz": 3.56, "highest_NQR_line_MHz": 0.763}, "Sc": {"Vzz_1e21_V_per_m2": 2.07, "asymmetry": 0.0, "isotope": "45Sc", "quadrupole_coupling_size_MHz": 11.0, "highest_NQR_line_MHz": 2.36}, "Pt": {"Vzz_1e21_V_per_m2": -32.5, "asymmetry": 0.87, "Vzz_axis": "along c (towards a neighbouring Pt)"}, "Ga": {"Vzz_1e21_V_per_m2": 2.76, "asymmetry": 0.0, "isotope": "69Ga", "quadrupole_coupling_size_MHz": 11.4, "highest_NQR_line_MHz": 5.7}}}, "ground_state": {"method": "r²SCAN", "program": "dft", "energy_above_hull_meV_per_atom": 69, "magnetic_order": "none"}, "notes_on_the_results": {"notes": ["By Löwdin's projections in the DFT code, Pt's d orbitals hold 9.03 electrons, and dxy + dx²−y² − (dxz + dyz)/2 − dz² is +0.12, with z along the axis of Vzz. These counts move charge from anions to cations, so they compare only between sites with like neighbours, and to about 0.03 electron. A positive imbalance makes Vzz more positive, but uneven p orbitals, which aren't counted, often outweigh it.", "The gradient at Pt is what is left of large parts that cancel.", "At Ca, Sc and Ga, a coarser mesh of k-points may change the gradient by up to a quarter, or by 0.04 × 10²¹ V/m² where it is small.", "Where the asymmetry is near 1, Vzz's sign and axis say little."]}, "run_times": {"this_property": ["r²SCAN single point with electric field gradients (5 atoms, 4,000 k-points): 1.9 min on 4 vCPUs (Intel Xeon).", "r²SCAN single point with electric field gradients on a coarser k-mesh as a check (5 atoms, 1,944 k-points): 29 s on 4 vCPUs (Intel Xeon).", "r²SCAN single point (5 atoms, 864 k-points): 19 s on 4 vCPUs (AMD EPYC).", "Together these used 11 vCPU-minutes."]}}